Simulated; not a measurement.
{"material": "amorphous SiO₂/largely crystalline HfO₂ with an oxide layer of 50% Ce and 50% Li", "family": "dipole layers between amorphous silica and largely crystalline hafnia", "design": {"dopant": "Li", "codopant": "Ce", "share": 50}, "added_cations_1e14_per_cm2": {"Ce": 3.63, "Li": 3.63}, "method": "Learned potentials made this structure. NEP89 quenched the two films, and PET-MAD relaxed them, and then, with every mass set to 25 u, melted the middle of the stack at 5000 K, held it at 3200 K for 4.5 ps, cooled it to 1400 K in 9 ps and then to 100 K, and relaxed it. r²SCAN at 500 eV (PAW, Γ point, dipole correction) then relaxed it for up to 12 steps, towards 0.12 eV/Å. Atoms tagged 0 stayed where the potentials put them, and those tagged 2 moved as one body. The undoped stacks' and crystalline oxides' values were calculated beforehand in the DFT code, with the same PAW files. A threshold shift is the vacuum step of a blank, which is the same stack with a layer of HfO₂, less this stack's.", "check_against_measurements": "This method missed its check: for six elements, differences between mean shifts were 0.32 V off, where 0.25 was allowed and predicting no change gives 0.44. That supports a large change's direction, and not its size. The other quantities are unchecked. No measured shift was compared for Ce. No measured shift was compared for Li.", "limits": "There is no silicon channel, gate metal or fixed charge, and the layer was put at the interface by hand. The potentials have no explicit long-range electrostatics. PET-MAD's energies favour large dipoles more than r²SCAN's do, so it probably exaggerates differences between layers. The slab's free faces can set its gap. The melt's height is fixed by an assumed volume for each oxide, which the added thickness mostly repeats.", "note": "This is one small glass. Its step scatters from glass to glass by 0.6 to 1.2 V, depending on the layer, so only the mean of many is a prediction. A state's shares are as the DFT code divides it among the atoms, and another division would give other shares.", "zero_of_the_shifts": "The blank only adds HfO₂ to HfO₂, which should shift nothing, yet its vacuum step lies 0.26 ± 0.05 V from that of the stack with no layer, for an unknown cause. So the zero of these shifts is unsure by about that much, and those from the blank were mostly more negative than the measured ones.", "threshold_shift_of_all_cells_V": {"mean": -0.729, "standard_error": 0.064, "cells": 121, "mean_from_the_stack_with_no_layer": -0.467}, "r2SCAN": {"vacuum_step_hafnia_less_silica_eV": -1.442, "slab_gap_eV": 1.579, "highest_filled_state_shares": {"O": 0.93, "Si": 0.04, "Hf": 0.0, "Li": 0.02, "Ce": 0.0}, "lowest_empty_state_shares": {"O": 0.02, "Si": 0.0, "Hf": 0.0, "Li": 0.0, "Ce": 0.97}, "threshold_shift_V": 0.694, "largest_force_left_eV_per_angstrom": 0.113, "dopants": {"Ce": {"effective_coordination_number": 4.87, "oxygen_bond_angstrom": 2.214, "share_of_its_oxygens_on_Si": 0.53, "share_of_its_oxygens_on_Hf": 0.4}, "Li": {"effective_coordination_number": 3.45, "oxygen_bond_angstrom": 2.021, "share_of_its_oxygens_on_Si": 0.92, "share_of_its_oxygens_on_Hf": 0.08}}, "Si_O_Si_bridges": 40, "oxygens_on_one_Si": 15, "O_O_bonds": 0}, "structure_from_the_learned_potentials": {"cell_angstrom": [10.5, 10.5, 28.0], "elements": "O Si Si O Si Si O O O O O O O O Si Si O Si O O Si O Si O O O O O O O O O Si Si Si Si O Si O O O O O O O O O Si Si Si O O Si O Si Si Si O O Si O Si O O O O O O O O Si O O O O Hf O Hf Hf O O Hf O O Hf O O O O O O O O O Hf O O O O Hf Hf O Hf Hf Hf O O Hf O Hf O O Hf Hf Hf O Hf O Hf Hf O Hf O O O O O O O O O O O O Hf O O Hf O O Hf Hf O O Li Ce Li O O O Ce O O Ce O O Li Ce O O O Li", "tags": "001111010100100111101010100001111000001110011111100001000101111000001001212112212111211222221112121212211222212222211212111111122121111222211212111111111111111111", "positions_angstrom": [[3.792, 8.636, 7.461], [7.759, 6.128, 5.728], [0.4, 2.441, 9.205], [6.426, 8.951, 11.966], [0.565, 8.392, 8.82], [3.201, 8.672, 10.259], [2.529, 9.743, 5.532], [3.737, 4.988, 9.51], [0.84, 8.974, 7.335], [9.901, 7.312, 8.657], [9.82, 1.981, 7.863], [0.315, 0.647, 5.843], [1.999, 7.871, 9.428], [5.934, 2.507, 5.437], [5.158, 8.145, 8.202], [6.998, 10.408, 11.421], [9.012, 4.598, 12.245], [3.168, 1.012, 8.865], [4.386, 2.436, 13.051], [5.305, 6.587, 7.82], [0.947, 10.322, 13.797], [7.894, 6.068, 7.339], [7.249, 7.844, 12.889], [7.062, 10.428, 5.392], [5.87, 2.744, 9.892], [6.581, 5.103, 5.28], [7.075, 1.338, 7.59], [5.059, 8.904, 5.154], [7.426, 7.683, 5.319], [4.733, 8.238, 9.753], [4.817, 5.149, 11.831], [6.437, 0.226, 9.925], [8.297, 4.387, 13.679], [0.003, 4.905, 5.867], [1.467, 10.311, 6.616], [2.9, 5.617, 5.661], [6.392, 8.9, 7.459], [5.436, 4.038, 5.745], [2.179, 3.641, 12.312], [6.019, 6.822, 13.349], [8.673, 5.45, 9.799], [0.161, 3.307, 5.713], [8.515, 2.015, 5.541], [8.254, 7.088, 11.899], [1.059, 2.935, 15.958], [10.285, 1.554, 10.403], [2.29, 2.213, 9.58], [10.108, 0.048, 10.951], [6.094, 1.48, 8.913], [7.073, 1.446, 5.971], [10.377, 5.223, 7.466], [4.625, 1.343, 8.169], [3.629, 8.592, 5.825], [0.499, 3.957, 9.574], [6.535, 8.962, 5.82], [9.963, 1.967, 6.243], [4.356, 5.309, 8.085], [8.363, 5.693, 14.631], [9.2, 5.596, 5.146], [9.238, 5.939, 11.289], [3.172, 10.272, 9.887], [5.436, 5.283, 13.276], [0.07, 9.58, 9.765], [1.372, 5.433, 5.193], [4.016, 4.548, 5.074], [2.956, 5.472, 7.286], [5.168, 4.098, 7.36], [2.117, 0.875, 7.69], [0.542, 10.306, 12.231], [3.246, 7.139, 5.253], [9.157, 5.873, 8.318], [8.594, 10.227, 11.336], [4.238, 7.493, 22.926], [0.992, 3.918, 19.021], [0.741, 10.307, 22.881], [5.516, 0.646, 18.937], [4.304, 9.196, 19.341], [0.74, 3.687, 21.391], [4.241, 8.939, 21.404], [4.102, 6.742, 18.193], [5.992, 5.102, 20.91], [2.466, 5.651, 18.902], [7.958, 3.918, 19.392], [8.774, 3.032, 14.383], [4.24, 3.686, 21.394], [8.932, 4.221, 17.043], [8.891, 9.544, 16.932], [5.992, 10.352, 20.92], [0.739, 5.053, 22.866], [7.738, 10.307, 22.881], [7.742, 5.054, 22.866], [2.49, 5.101, 20.91], [7.489, 1.003, 15.635], [6.286, 2.25, 18.23], [2.322, 10.228, 18.669], [7.738, 2.249, 22.922], [0.712, 6.477, 18.929], [7.738, 7.494, 22.925], [2.793, 9.549, 16.914], [5.989, 6.349, 22.496], [7.709, 5.845, 16.493], [4.238, 2.247, 22.924], [0.74, 8.941, 21.407], [2.457, 2.732, 17.566], [5.849, 7.899, 18.494], [2.491, 2.572, 21.109], [9.49, 7.826, 21.115], [7.74, 8.94, 21.405], [9.489, 10.353, 20.925], [6.068, 4.214, 18.68], [5.989, 7.826, 21.113], [2.489, 10.353, 20.922], [9.489, 6.348, 22.496], [9.488, 1.106, 22.505], [2.49, 6.349, 22.496], [0.712, 9.144, 19.254], [9.714, 4.982, 18.74], [0.74, 2.249, 22.921], [9.461, 8.51, 18.45], [5.989, 1.102, 22.503], [3.706, 2.415, 15.995], [7.125, 9.52, 15.818], [1.196, 1.214, 17.937], [4.074, 3.994, 19.207], [2.701, 4.899, 16.997], [0.273, 6.308, 11.394], [1.468, 8.852, 14.219], [9.489, 2.574, 21.111], [4.244, 10.305, 22.878], [3.782, 7.529, 15.173], [4.241, 5.053, 22.867], [4.318, 4.965, 14.416], [6.039, 9.823, 17.586], [5.932, 4.747, 16.654], [4.251, 5.969, 16.206], [9.491, 5.101, 20.909], [5.988, 2.574, 21.11], [7.738, 3.688, 21.392], [2.49, 7.827, 21.114], [3.676, 1.31, 18.657], [3.302, 9.422, 15.078], [2.49, 1.104, 22.504], [7.672, 8.694, 19.319], [0.74, 7.493, 22.925], [4.74, 7.971, 12.328], [2.57, 2.975, 14.242], [0.684, 4.374, 11.435], [6.648, 4.183, 13.494], [6.67, 1.015, 12.536], [3.077, 8.362, 11.798], [4.022, 3.386, 10.975], [5.252, 10.163, 14.864], [2.348, 0.657, 14.074], [5.954, 1.809, 14.349], [6.373, 7.532, 16.484], [7.809, 8.59, 14.182], [1.404, 7.613, 12.39], [9.604, 1.944, 16.072], [6.818, 6.135, 18.576], [9.148, 6.729, 17.614], [10.299, 0.534, 14.687], [1.686, 5.319, 9.007]]}, "structure_after_r2SCAN": {"cell_angstrom": [10.5, 10.5, 28.0], "elements": "O Si Si O Si Si O O O O O O O O Si Si O Si O O Si O Si O O O O O O O O O Si Si Si Si O Si O O O O O O O O O Si Si Si O O Si O Si Si Si O O Si O Si O O O O O O O O Si O O O O Hf O Hf Hf O O Hf O O Hf O O O O O O O O O Hf O O O O Hf Hf O Hf Hf Hf O O Hf O Hf O O Hf Hf Hf O Hf O Hf Hf O Hf O O O O O O O O O O O O Hf O O Hf O O Hf Hf O O Li Ce Li O O O Ce O O Ce O O Li Ce O O O Li", "tags": "001111010100100111101010100001111000001110011111100001000101111000001001212112212111211222221112121212211222212222211212111111122121111222211212111111111111111111", "positions_angstrom": [[3.792, 8.636, 7.461], [7.759, 6.128, 5.728], [0.415, 2.436, 9.196], [6.496, 8.859, 11.894], [0.573, 8.387, 8.817], [3.199, 8.658, 10.256], [2.529, 9.743, 5.532], [3.764, 5.026, 9.53], [0.84, 8.974, 7.335], [9.894, 7.319, 8.658], [9.82, 1.981, 7.863], [0.315, 0.647, 5.843], [2.012, 7.862, 9.407], [5.934, 2.507, 5.437], [5.158, 8.145, 8.202], [7.028, 10.346, 11.394], [9.176, 4.56, 12.177], [3.171, 1.006, 8.868], [4.533, 2.499, 13.012], [5.305, 6.587, 7.82], [1.163, 10.322, 13.742], [7.894, 6.068, 7.339], [7.353, 7.824, 12.856], [7.062, 10.428, 5.392], [5.929, 2.729, 9.876], [6.581, 5.103, 5.28], [7.075, 1.338, 7.59], [5.059, 8.904, 5.154], [7.426, 7.683, 5.319], [4.744, 8.21, 9.754], [5.035, 5.229, 11.79], [6.433, 0.189, 9.912], [8.5, 4.352, 13.624], [0.003, 4.905, 5.867], [1.467, 10.311, 6.616], [2.9, 5.617, 5.661], [6.392, 8.9, 7.459], [5.436, 4.038, 5.745], [2.329, 3.7, 12.275], [6.224, 6.758, 13.412], [8.697, 5.424, 9.79], [0.161, 3.307, 5.713], [8.515, 2.015, 5.541], [8.351, 7.056, 11.861], [1.31, 2.954, 15.968], [10.32, 1.552, 10.404], [2.336, 2.209, 9.605], [10.15, 0.046, 10.953], [6.101, 1.453, 8.907], [7.073, 1.446, 5.971], [10.377, 5.223, 7.466], [4.625, 1.343, 8.169], [3.629, 8.592, 5.825], [0.538, 3.951, 9.55], [6.535, 8.962, 5.82], [9.963, 1.967, 6.243], [4.356, 5.309, 8.085], [8.606, 5.661, 14.564], [9.2, 5.596, 5.146], [9.336, 5.922, 11.244], [3.181, 10.253, 9.886], [5.642, 5.234, 13.256], [0.111, 9.579, 9.769], [1.372, 5.433, 5.193], [4.016, 4.548, 5.074], [2.956, 5.472, 7.286], [5.168, 4.098, 7.36], [2.117, 0.875, 7.69], [0.603, 10.31, 12.224], [3.246, 7.139, 5.253], [9.157, 5.873, 8.318], [8.633, 10.22, 11.314], [4.54, 7.491, 22.848], [1.276, 3.925, 18.963], [1.042, 10.305, 22.803], [5.826, 0.649, 18.869], [4.604, 9.194, 19.258], [1.042, 3.685, 21.313], [4.542, 8.937, 21.326], [4.389, 6.728, 18.151], [6.294, 5.1, 20.831], [2.743, 5.667, 18.84], [8.248, 3.909, 19.313], [9.07, 3.03, 14.315], [4.541, 3.684, 21.315], [9.202, 4.185, 16.966], [9.18, 9.456, 16.859], [6.294, 10.35, 20.841], [1.041, 5.05, 22.788], [8.039, 10.304, 22.802], [8.044, 5.051, 22.788], [2.792, 5.099, 20.832], [7.748, 0.998, 15.547], [6.592, 2.237, 18.12], [2.629, 10.216, 18.578], [8.039, 2.247, 22.844], [0.984, 6.497, 18.858], [8.039, 7.491, 22.847], [3.042, 9.575, 16.79], [6.29, 6.346, 22.418], [7.969, 5.843, 16.424], [4.539, 2.245, 22.846], [1.042, 8.938, 21.328], [2.759, 2.727, 17.536], [6.15, 7.893, 18.432], [2.792, 2.57, 21.031], [9.792, 7.824, 21.036], [8.041, 8.938, 21.327], [9.79, 10.35, 20.846], [6.353, 4.192, 18.604], [6.29, 7.824, 21.035], [2.791, 10.351, 20.844], [9.79, 6.345, 22.418], [9.79, 1.103, 22.427], [2.791, 6.346, 22.418], [1.02, 9.145, 19.177], [9.996, 4.963, 18.669], [1.041, 2.247, 22.843], [9.789, 8.442, 18.388], [6.291, 1.099, 22.425], [3.947, 2.391, 15.908], [7.424, 9.518, 15.772], [1.504, 1.227, 17.934], [4.356, 3.968, 19.122], [2.971, 4.888, 16.955], [0.373, 6.297, 11.314], [1.632, 8.841, 14.173], [9.79, 2.572, 21.032], [4.545, 10.303, 22.8], [3.972, 7.47, 15.164], [4.542, 5.05, 22.788], [4.532, 4.896, 14.392], [6.376, 9.823, 17.543], [6.22, 4.723, 16.585], [4.517, 5.93, 16.164], [9.792, 5.099, 20.831], [6.289, 2.571, 21.032], [8.04, 3.686, 21.314], [2.792, 7.825, 21.036], [3.994, 1.296, 18.57], [3.526, 9.346, 14.957], [2.791, 1.101, 22.426], [7.995, 8.652, 19.246], [1.041, 7.491, 22.847], [4.912, 7.345, 11.62], [2.714, 2.954, 14.202], [0.794, 4.371, 11.404], [6.854, 4.122, 13.458], [6.684, 0.936, 12.52], [3.181, 8.234, 11.77], [4.116, 3.412, 10.966], [5.468, 10.164, 14.882], [2.603, 0.614, 13.921], [6.06, 1.758, 14.36], [6.66, 7.526, 16.421], [7.993, 8.612, 14.085], [1.508, 7.549, 12.399], [9.823, 1.999, 16.049], [7.096, 6.115, 18.494], [9.423, 6.673, 17.551], [10.616, 0.604, 14.702], [1.696, 5.346, 9.017]]}, "run_times": ["melt and quench of 2 cells with the learned potential PET-MAD, 64 runs (162 atoms): 2,129 to 5,358 s each on 4 vCPUs (AMD EPYC, Intel Xeon).", "r²SCAN relaxation, 128 runs (162 atoms): 332 to 5,263 s each on 16 vCPUs (AMD EPYC, Intel Xeon).", "HSE06 single point, 4 runs (162 atoms): 456 to 1,578 s each on 16 vCPUs (AMD EPYC, Intel Xeon)."]}